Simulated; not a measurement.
{"series": "Binding of L, with a charge of 0, to give Sr(II) with 1 × L, at a net charge of +2", "what_changes": "the ligand L", "about": "These values are gathered from the members' own records, and the series may have further members that aren't given here. A pair of members is compared in the methods that have both. The methods disagree on it if two put it in opposite orders, each by more than any stated margin, and it's otherwise too close to tell if one is within that margin. Signs are counted likewise. A percentage is null where the mean size is within the margin. Agreement between methods doesn't show that they're right.", "quantities": [{"quantity": "log₁₀ K of binding, with 12 outer waters", "methods_and_checks": ["Single points in def2-TZVPD and SMD water, with any CCSD(T) in a local approximation (DLPNO) and near its basis limit, on B3LYP-D4's structures and vibrations of the lowest forms that a learned potential proposed, at 25 °C. Any CCSD(T) has ωB97M-V's outer waters. All methods share their arrangements, which scatter by about 6 kJ/mol a solute, so small differences between members may be chance. Against 553 binding constants that were measured, or follow from measured constants, ωB97M-V's values with 12 outer waters were 2.5 powers of ten off on average (50% of their mean size), with a mean error of +1.8. The other methods' average misses were: PBE0-D3(BJ) 3.3, r²SCAN-D4 2.9, CCSD(T) 2.5 (on 131). Between like-charged cases that differ only in the ion or the ligand, the 2741 changes were off by 67% of their measured mean size, and 92% of the 1754 of a power of ten or more had the right sign. Within one oxidation state, the 2708 changes were off by 67% of their measured mean size, and 92% of the 1736 of a power of ten or more had the right sign. The check of ωB97M-V, whose marks were 2 powers of ten, 50% and 85%, was missed."], "members": [{"member": "ammonia, as NH₃", "note": "[Sr(H₂O)₉]²⁺ + NH₃ ⇌ [Sr(NH₃)(H₂O)₈]²⁺ + H₂O.", "ωB97M-V": 0.9, "PBE0-D3(BJ)": 2.1, "r²SCAN-D4": 0.9}, {"member": "hydroxylamine, as NH₂OH", "note": "[Sr(H₂O)₉]²⁺ + NH₂OH ⇌ [Sr(NH₂OH)(H₂O)₇]²⁺ + 2 H₂O.", "ωB97M-V": 1.3, "PBE0-D3(BJ)": 3.3, "r²SCAN-D4": 1.8}], "agreement": {"margin": 0.5, "all methods": {"on_each_member's_sign": {"agree": 2, "disagree": 0}, "on_each_pair's_order": {"agree": 0, "disagree": 0, "too_close_to_tell": 1}}, "PBE0-D3(BJ) against ωB97M-V": {"on_each_member's_sign": {"agree": 2, "disagree": 0}, "on_each_pair's_order": {"agree": 0, "disagree": 0, "too_close_to_tell": 1}, "mean_difference": 1.6, "mean_absolute_difference_as_percent_of_the_mean_size": 145.5, "mean_absolute_difference_in_changes_between_members_as_percent_of_their_mean_size": null}, "r²SCAN-D4 against ωB97M-V": {"on_each_member's_sign": {"agree": 2, "disagree": 0}, "on_each_pair's_order": {"agree": 0, "disagree": 0, "too_close_to_tell": 1}, "mean_difference": 0.25, "mean_absolute_difference_as_percent_of_the_mean_size": 22.7, "mean_absolute_difference_in_changes_between_members_as_percent_of_their_mean_size": null}}}, {"quantity": "log₁₀ K of binding, with no outer waters", "methods_and_checks": ["Single points in def2-TZVPD and SMD water, with any CCSD(T) in a local approximation (DLPNO) and near its basis limit, on B3LYP-D4's structures and vibrations of the lowest forms that a learned potential proposed, at 25 °C. Each species' form was chosen by ωB97M-V, allowing for outer waters, and so needn't be its lowest without them, or in another method. Against 553 binding constants that were measured, or follow from measured constants, ωB97M-V's values with no outer waters were 9.3 powers of ten off on average (185% of their mean size), with a mean error of +9.3. The other methods' average misses were: PBE0-D3(BJ) 10.0, r²SCAN-D4 10.1, LC-ωPBE-D3(BJ) 10.4, CCSD(T) 9.1 (on 188). Between like-charged cases that differ only in the ion or the ligand, the 2741 changes were off by 121% of their measured mean size, and 93% of the 1754 of a power of ten or more had the right sign. Within one oxidation state, the 2708 changes were off by 120% of their measured mean size, and 93% of the 1736 of a power of ten or more had the right sign. The check of ωB97M-V, whose marks were 2 powers of ten, 50% and 85%, was missed."], "members": [{"member": "ammonia, as NH₃", "note": "[Sr(H₂O)₉]²⁺ + NH₃ ⇌ [Sr(NH₃)(H₂O)₈]²⁺ + H₂O.", "ωB97M-V": -1.2, "PBE0-D3(BJ)": -0.6, "r²SCAN-D4": -1.2, "LC-ωPBE-D3(BJ)": -0.6}, {"member": "hydroxylamine, as NH₂OH", "note": "[Sr(H₂O)₉]²⁺ + NH₂OH ⇌ [Sr(NH₂OH)(H₂O)₇]²⁺ + 2 H₂O.", "ωB97M-V": -0.5, "PBE0-D3(BJ)": 0.7, "r²SCAN-D4": -0.6, "LC-ωPBE-D3(BJ)": 0.8}], "agreement": {"margin": 0.5, "all methods": {"on_each_member's_sign": {"agree": 1, "disagree": 1}, "on_each_pair's_order": {"agree": 1, "disagree": 0}}, "PBE0-D3(BJ) against ωB97M-V": {"on_each_member's_sign": {"agree": 1, "disagree": 0, "too_close_to_tell": 1}, "on_each_pair's_order": {"agree": 1, "disagree": 0}, "mean_difference": 0.9, "mean_absolute_difference_as_percent_of_the_mean_size": 105.9, "mean_absolute_difference_in_changes_between_members_as_percent_of_their_mean_size": 85.7}, "r²SCAN-D4 against ωB97M-V": {"on_each_member's_sign": {"agree": 1, "disagree": 0, "too_close_to_tell": 1}, "on_each_pair's_order": {"agree": 1, "disagree": 0}, "mean_difference": -0.05, "mean_absolute_difference_as_percent_of_the_mean_size": 5.9, "mean_absolute_difference_in_changes_between_members_as_percent_of_their_mean_size": 14.3}, "LC-ωPBE-D3(BJ) against ωB97M-V": {"on_each_member's_sign": {"agree": 1, "disagree": 0, "too_close_to_tell": 1}, "on_each_pair's_order": {"agree": 1, "disagree": 0}, "mean_difference": 0.95, "mean_absolute_difference_as_percent_of_the_mean_size": 111.8, "mean_absolute_difference_in_changes_between_members_as_percent_of_their_mean_size": 100.0}}}, {"quantity": "the product's shortest bond from the centre to that ligand, in Å", "methods_and_checks": ["B3LYP-D4 in C-PCM water, with no outer waters. Each species' form was chosen by ωB97M-V, allowing for outer waters, and so needn't be its lowest without them, or in another method."], "members": [{"member": "ammonia, as NH₃", "note": "In [Sr(NH₃)(H₂O)₈]²⁺.", "B3LYP-D4": 2.722}, {"member": "hydroxylamine, as NH₂OH", "note": "In [Sr(NH₂OH)(H₂O)₇]²⁺.", "B3LYP-D4": 2.768}]}]}